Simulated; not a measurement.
{"step": "Co(tmeda)(C2H5)Cl* → Co(tmeda)(C2H4)Cl* + H*", "abbreviations": {"tmeda": "tetramethylethylenediamine, C6H16N2"}, "face": "CoAl(110)", "about": "Part of a network of reactions for the thermal atomic layer deposition of CoAl on itself. The slab was cut from the crystal at rev-vdW-DF2's lattice (a = 2.839 Å), and is 6.2 Å thick, with its lowest 50% of atoms held and Al and Co outermost. It's the face that NiAl and RhAl have lowest in rev-vdW-DF2, and its surface energy is 5% above that of CoAl's own lowest, (210), at the middle of the film's range of chemical potentials. In rev-vdW-DF2's tests of this slab with Cl, CO and an adatom, a finer k-mesh than the energies' moved an energy of adsorption by up to 0.02 eV (0.8%), a wider cell (where the site was the same) by 0.006 eV (0.3%), and more held layers by 0.04 eV (1.9%), where the percentages are of those energies' mean size. The clean slab has no moment in rev-vdW-DF2, but r²SCAN+rVV10 has a magnetic state that is 41 meV an atom lower, which isn't used.", "method": "Plane-wave PAW DFT in our DFT code. rev-vdW-DF2 made the structures and vibrations, from starts that learned potentials proposed, and r²SCAN+rVV10, optB88-vdW and RPBE are single points on those structures. optB88-vdW is close kin to rev-vdW-DF2, so their agreement shows little, and RPBE has no dispersion, so it binds large fragments too weakly. A star marks what is adsorbed. Each fragment is alone in its cell on a clean face, where a film that grows is crowded and rough. Energies are electronic, with no zero-point energy unless they say so. The slab is Al56Co56, with its lowest 56 atoms held, in a cell of 1.60 nm² by 25 Å, with a dipole correction. Its k-mesh is 2×2 shifted for structures and 2×2 shifted for energies, which are extrapolated from a Gaussian smearing of 0.2 eV. Each energy had a search for lower electronic states. rev-vdW-DF2's also tested for a magnet, and the other methods have spin only where it found one. Wavenumbers are with the slab held still, so by the reduced mass the stretch of a bond to one of its atoms is too low, by up to about half where that atom is much the lighter. Reactants and products are each at their lowest found, and apart, from runs that aren't among those timed here. Atoms count as bonded within 1.22 times the sum of their covalent radii plus 0.1 Å, and hollows of different stacking aren't told apart.", "search": "The learned potential PET-MAD began 18 scans and 40 guesses with the bonds half made, and refined the lowest, which it also tried at 24 other places. Another learned potential climbed from 32 copies of the lowest tops. DFT tried 1 of the lowest paths, and a lower one may exist. Moves between sites and conformers are taken to be faster than the step. One calculator jumped between all these structures, which is the likely cause of any warning on its trajectory's energy.", "known_errors": ["Against 15 barriers of small molecules on Ru, Rh, Ir and NiAl, derived from measurements (three are those of functionals that match molecular beams, one of them RPBE), the mean absolute error was 0.41 eV (46% of the mean size) in rev-vdW-DF2, 0.50 (55%) in r²SCAN+rVV10, 0.35 (39%) in optB88-vdW and 0.16 (18%) in RPBE. On average rev-vdW-DF2 put the 7 from the gas 0.56 eV (77%) too low, the 5 splittings on the surface 0.29 eV (31%) too low and the 3 recombinations 0.28 eV (22%) too high. In rev-vdW-DF2, 29 differences between them of over 0.2 eV (0.87 on average) were 58% off, and 86% had the right sign. So rev-vdW-DF2 missed our pass mark (0.2 eV and 25%, with differences under 50% off and 85% right in sign). RPBE met it. Trends between faces are barely tested. No measured case had a halogen, a precursor or a large ligand, or was on Mo or a silicide.", "In all 26 whole reactions that were checked against tabulated enthalpies (of metal halides, carbonyls and RuO₄), all four methods put the way from the gaseous precursor to the film too far uphill, by a mean 1.6 to 1.9 eV a molecule (47% to 57% of the mean size). Their spread doesn't show this error, and how it's shared among the steps is unknown.", "A random 162 steps were searched again on PET-MAD alone, about three times as hard and from another seed. In rev-vdW-DF2 its top was over 0.1 eV lower (about 14% of a typical barrier) in 24, and that much higher in 11. Only 10 of the lower ones were converged saddles that lead to the products, and those were at most 0.5 eV lower.", "As a test of the program alone, VASP made r²SCAN+rVV10 single points on the same structures for 1099 steps of smaller fragments without spin. Its barriers differed from our DFT code's by a mean 0.004 eV (0.6% of their mean size), and by at most 0.03."], "outcome": "The top is a saddle that was converged on DFT's forces, with a negative curvature along its mode. DFT relaxations from its two sides gave the structures before and after it. Those could stop at 0.05 eV/Å, so either may be a shelf and no true minimum.", "top_above_the_reactants_eV": {"rev-vdW-DF2": 0.27, "r²SCAN+rVV10": 0.27, "optB88-vdW": 0.35, "RPBE": 0.4, "range": "0.13 eV, 40% of their mean size (0.08 eV without RPBE)"}, "reaction_energy_eV": {"rev-vdW-DF2": -1.11, "optB88-vdW": -1.07, "RPBE": -0.91, "signs": "agree"}, "rates": {"about": "By transition-state theory, at kT/h over the highest in free energy of the top and the two sides, with no tunnelling, diffusion or count of equivalent paths. Where two fragments meet, a constant is per site, and is to be multiplied by both coverages. The adsorbate's atoms vibrate harmonically on a rigid slab, with imaginary modes and those under 50 cm⁻¹ raised to that, which understates the entropy of what is loosely bound.", "°C": [200, 300, 400], "forward": {"rev-vdW-DF2_zero_point_change_to_the_top_eV": -0.13, "rev-vdW-DF2_prefactor_over_the_top_at_300_°C_per_s": "7.0e+12", "log10_rate_constant_per_s": {"rev-vdW-DF2": [11.3, 11.6, 11.8], "r²SCAN+rVV10": [11.4, 11.7, 11.9], "optB88-vdW": [10.5, 10.9, 11.3], "RPBE": [10.0, 10.5, 10.9], "range": [1.4, 1.2, 1.0], "range_without_RPBE": [0.9, 0.8, 0.6]}}, "backward": {"rev-vdW-DF2_zero_point_change_to_the_top_eV": 0.02, "rev-vdW-DF2_prefactor_over_the_top_at_300_°C_per_s": "1.1e+13", "log10_rate_constant_per_s": {"rev-vdW-DF2": [-1.9, 0.7, 2.6], "r²SCAN+rVV10": [-1.3, 1.2, 3.0], "optB88-vdW": [-2.2, 0.5, 2.4], "RPBE": [-1.1, 1.4, 3.2], "range": [1.1, 0.9, 0.8], "range_without_RPBE": [0.9, 0.7, 0.6]}}}, "in_rev-vdW-DF2": {"apart": {"Co(tmeda)(C2H5)Cl*": "Co to 2 Al and 1 Co; C to 1 Co; H to 1 Co (×2); Cl to 1 Al and 2 Co", "Co(tmeda)(C2H4)Cl*": "Co to 2 Al and 2 Co; C to 1 Al and 2 Co; H to 1 Co; C to 1 Co; N to 1 Al; Cl to 1 Al and 1 Co", "H*": "H to 2 Co"}, "along_the_path": {"before": {"eV_against_the_top_on_the_structures_mesh": -0.28, "parting_C5–H7_Å": 1.15, "bonded": "Co to 2 Al and 1 Co; C to 1 Co; H to 1 Co (×2); Cl to 1 Al and 2 Co"}, "top": {"eV_against_the_top_on_the_structures_mesh": 0.0, "parting_C5–H7_Å": 1.56, "bonded": "Co to 2 Al and 1 Co; C to 1 Co (×2); H to 1 Co (×2); Cl to 1 Al and 2 Co"}, "after": {"eV_against_the_top_on_the_structures_mesh": -0.68, "parting_C5–H7_Å": 2.58, "bonded": "Co to 2 Al and 1 Co; C to 1 Co (×2); H to 1 Co; H to 1 Al and 2 Co; Cl to 1 Al and 2 Co"}}, "at_the_top": {"bonds_to_the_slab_Å": {"Co1–Al(s)": [2.4, 2.46], "Co1–Co(s)": [2.7], "C2–Co(s)": [2.15], "H4–Co(s)": [1.67], "C5–Co(s)": [2.12], "H7–Co(s)": [1.5], "Cl33–Co(s)": [2.29, 2.32], "Cl33–Al(s)": [2.74]}, "own_bonds_Å": {"Co1–C2": 1.96, "C2–H4": 1.21, "C2–C5": 1.51, "Co1–N13": 2.21, "C9–N13": 1.48, "N13–C14": 1.48, "N13–C18": 1.49, "C18–C21": 1.52, "C21–N24": 1.47, "N24–C25": 1.47, "N24–C29": 1.47, "Co1–Cl33": 2.39}, "bader_charge_e": -1.16, "bader_charges_e": {"Co1": 0.01, "C2": -0.29, "C5": -0.15, "C9": 0.31, "N13": -0.93, "C14": 0.28, "C18": 0.3, "C21": 0.33, "N24": -0.94, "C25": 0.31, "C29": 0.31, "Cl33": -0.61}, "work_function_eV": {"clean": 5.01, "with_it": 3.51}, "d_band_centre_of_the_bonded_atoms_when_clean_eV": -0.72, "moment_of_the_cell_μB": 1.68, "largest_move_of_a_slab_atom_Å": 0.21, "wavenumbers_cm-1": "775i 52 66 69 79 96 100 122 130 159 176 180 201 203 209 229 243 254 269 279 292 296 314 350 356 368 387 424 433 449 457 481 488 569 607 710 764 779 914 933 939 981 1000 1002 1012 1025 1031 1053 1077 1084 1104 1130 1139 1161 1186 1193 1222 1234 1268 1277 1336 1365 1387 1388 1406 1411 1419 1423 1426 1431 1434 1441 1442 1447 1453 1457 1467 1539 1883 1954 2846 2862 2864 2870 2876 2886 2890 2897 2958 2964 2966 2979 2988 3003 3005 3013 3051 3054 3058", "structure_Å": "Co1 0.00 0.00 1.86; C2 1.71 -0.95 2.00; H3 1.46 -1.31 3.02; H4 1.70 -2.06 1.51; C5 3.13 -0.47 1.97; H6 3.86 -1.29 2.14; H7 3.54 0.82 1.18; H8 3.35 0.24 2.78; C9 1.51 1.38 4.16; H10 2.12 1.89 3.39; H11 1.95 0.40 4.37; H12 1.54 1.99 5.08; N13 0.13 1.26 3.67; C14 -0.35 2.65 3.46; H15 -0.26 3.22 4.40; H16 0.26 3.13 2.69; H17 -1.40 2.66 3.14; C18 -0.71 0.62 4.71; H19 -0.52 1.11 5.69; H20 -1.76 0.82 4.46; C21 -0.49 -0.88 4.85; H22 0.58 -1.09 4.99; H23 -1.00 -1.24 5.77; N24 -0.95 -1.62 3.67; C25 -2.42 -1.76 3.68; H26 -2.91 -0.78 3.75; H27 -2.75 -2.25 2.76; H28 -2.74 -2.38 4.54; C29 -0.39 -2.98 3.64; H30 -0.73 -3.49 2.72; H31 -0.73 -3.57 4.52; H32 0.71 -2.95 3.64; Cl33 -2.27 0.74 1.74; Al(s) 1.15 0.95 -0.03; Al(s) -1.14 -0.93 -0.11; Co(s) 1.20 -1.56 0.01; Co(s) 3.50 0.00 -0.07; Co(s) -1.22 1.62 -0.10; Co(s) -3.44 0.06 -0.14"}}, "notes": ["Whatever has over nine atoms other than H is in a wider cell than the rest. Each energy is taken against its own cell's clean slab."], "doubts": ["Some of these results are doubtful; see the notes after them."], "notes_on_the_results": {"doubts": ["Co(tmeda)(C2H5)Cl* has a moment, but r²SCAN+rVV10 would make the whole slab a magnet. So that method ran without spin, and its energy includes rev-vdW-DF2's change with spin, of -0.07 eV.", "Co(tmeda)(C2H5)Cl* had the program's warning on its electronic state: unconfirmed state.", "Co(tmeda)(C2H4)Cl* has a moment, but r²SCAN+rVV10 would make the whole slab a magnet. So that method ran without spin, and its energy includes rev-vdW-DF2's change with spin, of -0.20 eV.", "Co(tmeda)(C2H4)Cl* has a pose 0.33 eV lower in rev-vdW-DF2 that counts as broken, though its Co–Cl distance is only 2.91 Å, so its energy depends on where a bond is taken to end.", "The top has a moment, but r²SCAN+rVV10 would make the whole slab a magnet. So that method ran without spin, and its energy includes rev-vdW-DF2's change with spin, of -0.08 eV.", "The top had the program's warning on its electronic state: unconfirmed state."]}, "run_times": ["a search for a fragment's poses with the learned potential PET-MAD (145 atoms): 1,935 s on 16 vCPUs (Intel Xeon).", "a search for a step's saddles with the learned potential PET-MAD (145 atoms): 1,925 s on 16 vCPUs (AMD EPYC).", "rev-vdW-DF2 search for a saddle and its ends in our DFT code, with the learned potential PET-MAD choosing the steps, 2 runs (145 atoms): 2,625 to 6,422 s each on 16 vCPUs (AMD EPYC, Intel Xeon).", "rev-vdW-DF2 relaxation of a slab in our DFT code (112 atoms): 90 s on 16 vCPUs (AMD EPYC).", "rev-vdW-DF2 single point on a slab in our DFT code, with a search for lower electronic states, 4 runs (112 to 145 atoms): 39 to 1,144 s each on 16 vCPUs (AMD EPYC).", "r²SCAN+rVV10 single point on a slab in our DFT code, with a search for lower electronic states, 2 runs (112 to 145 atoms): 229 to 568 s each on 16 vCPUs (AMD EPYC, Intel Xeon).", "optB88-vdW single point on a slab in our DFT code, with a search for lower electronic states, 2 runs (112 to 145 atoms): 59 to 3,097 s each on 16 vCPUs (AMD EPYC, Intel Xeon).", "RPBE single point on a slab in our DFT code, with a search for lower electronic states, 2 runs (112 to 145 atoms): 37 to 1,524 s each on 16 vCPUs (AMD EPYC).", "searches for saddles and their ends with a learned potential, and not DFT (145 atoms): 32 s on one shared H100.", "rev-vdW-DF2 force constants of an adsorbate by finite differences in our DFT code, 6 runs (145 atoms): 1,243 to 4,714 s each on 16 vCPUs (AMD EPYC, Intel Xeon)."]}